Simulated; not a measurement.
{"formula": "AgBiGe2S6", "space_group": "C2/c", "property": "effective masses", "method": {"name": "r²SCAN without spin–orbit coupling or phonons, as the bare bands' conductivity masses, averaged over each edge's carriers at 300 K", "program": "The DFT code and BoltzTraP2 26.3.1", "known_error": "Without spin–orbit coupling, masses in compounds of Tl, Pb, Bi, Po or At can be far off, and in our tests on two lead chalcogenides were about four times the measured ones or more."}, "notes": ["A carrier's mass is the harmonic mean over directions.", "The distance to the next band is the least at one k-point, among the states within 0.1 eV of the edge.", "Spin–orbit coupling on its heavy atoms can change the masses markedly.", "Coordinates of k are in the reciprocal axes of the conventional cell.", "The remaining notes are on the crystal's structure and ground state.", "r²SCAN puts Cu's and Ag's filled d levels too high, so such a compound's gap is typically 0.6 to 1.1 eV too narrow, and can close.", "With spin–orbit coupling a gap in r²SCAN is usually too narrow, so it needn't be nearer the real one than the gap without."], "values": {"electron_mass_mₑ": 0.53, "electron_masses_by_direction_mₑ": {"at 4° from the normal to the bc plane": 0.34, "at 4° from c": 0.67, "along b": 0.81}, "electron_density_of_states_mass_mₑ": 1.0, "effective_density_of_conduction_states_at_300_K_per_cm3": 2.5e+19, "conduction_bottom_at": "zone-boundary point k = (0.5, 0.5, −0.5)", "distance_to_the_next_conduction_band_eV": 0.51, "hole_mass_mₑ": 0.91, "hole_masses_by_direction_mₑ": {"at 6° from the normal to the bc plane": 0.54, "along b": 1.1, "at 6° from c": 2.0}, "hole_density_of_states_mass_mₑ": 0.95, "effective_density_of_valence_states_at_300_K_per_cm3": 2.3e+19, "valence_top_at": "zone-boundary point k = (1, 0, 0)", "distance_to_the_next_valence_band_eV": 0.11}, "structure": {"cell": {"a": 12.737, "b": 11.858, "c": 6.529, "beta": 106.1}, "sites": [["Ag", "4e", 0, 0.1981, 0.25], ["Bi", "4e", 0, 0.6232, 0.25], ["Ge", "8f", 0.2024, 0.0771, 0.7621], ["S", "8f", 0.1178, 0.4195, 0.1737], ["S", "8f", 0.135, 0.0698, 0.046], ["S", "8f", 0.1361, 0.2366, 0.6006]], "relaxed_in": "r²SCAN", "starting_structure": "a calculated one from the Alexandria database"}, "ground_state": {"method": "r²SCAN", "program": "dft", "energy_above_hull_meV_per_atom": 53, "magnetic_order": "none"}, "run_times": {"this_property": ["r²SCAN single point with band energies, 6 runs (20 atoms, 24 k-points): from 12 s (bands at 39 k-points) to 38 s (bands at 320 k-points) on 16 vCPUs (AMD EPYC), summing to 2.7 min.", "BoltzTraP2, band interpolation and Boltzmann transport (20 atoms, 4 bands, 726 irreducible k-points): 19 s on 4 vCPUs (AMD EPYC).", "Together these used 45 vCPU-minutes."]}}